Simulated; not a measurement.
{"formula": "ThPa4O10", "space_group": "R-3m", "property": "altermagnetism and spin splitting", "method": {"name": "r²SCAN", "program": "dft", "known_error": "Its classing of a given order agreed with a second analysis for all 137 antiferromagnets in our tests, so it is as sure as the calculated order and structure."}, "notes": ["These values belong to the calculated collinear order, which may well not be the real one, and another order would have others.", "The values leave out spin–orbit coupling.", "The remaining notes are on the crystal's structure and ground state.", "Few compounds of Pa have been made, so a missing competing phase is likelier than usual.", "A partly filled 5f shell has several states in r²SCAN, and a calculation can end in one that is up to 0.1 eV per atom above the lowest, with another gap and another ranking of the magnetic orders.", "The moments on protactinium are the spins alone, without the orbital moment, which opposes the spin and is usually as large or larger. The real moments on protactinium, and their order, may be quite different, or they may vanish.", "r²SCAN can give a metal moments that are too large, or that the real one lacks, and can choose the wrong order."], "caution": "The crystal's structure or ground state is in some doubt; see the notes after the results.", "values": {"is_altermagnet": false, "largest_spin_moment_within_a_sphere_μB": 0.66}, "structure": {"cell": {"a": 3.877, "c": 47.501}, "sites": [["Th", "3a", 0, 0, 0], ["Pa", "6c", 0, 0, 0.1993], ["Pa", "6c", 0, 0, 0.4011], ["O", "6c", 0, 0, 0.0517], ["O", "6c", 0, 0, 0.1498], ["O", "6c", 0, 0, 0.2488], ["O", "6c", 0, 0, 0.3512], ["O", "6c", 0, 0, 0.4502]], "relaxed_in": "r²SCAN", "starting_structure": "a calculated one from the Alexandria database"}, "ground_state": {"method": "r²SCAN", "program": "dft", "energy_above_hull_meV_per_atom": 10, "magnetic_order": "antiferromagnetic"}, "notes_on_the_results": {"notes": ["In the calculated order, spins are opposed in all of the Pa1–Pa1 pairs at 3.83 Å and in none of the Pa1–Pa2 pairs at 3.86 Å. An element's sites are numbered as they come in the structure. The real crystal's pattern can be another.", "It isn't an altermagnet, since a translation takes one spin's atoms to the other's, which makes the two spins' bands the same at every k-point. None of the orders that were searched is one.", "The remaining notes are on the crystal's structure and ground state.", "r²SCAN puts the filled 5f levels of protactinium too high and the empty ones too low, which can close a gap. Such salts are usually insulators, so the real crystal may well have a gap.", "Spin–orbit coupling takes the ground state's density of states at the Fermi level from 0.34 to 0.67 per eV per atom. So large a change may come from a sharp peak, and is then unreliable.", "Spin–orbit coupling takes the ground state's largest spin moment from 0.65 to 0.43 μB."]}}